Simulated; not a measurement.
{"formula": "CsRb2LiO2", "space_group": "Pnnm", "property": "refractive index and optical absorption", "method": {"name": "r²SCAN+rVV10 by independent particles, moved to HSE06's gap, without excitons, local fields, phonons or spin–orbit coupling", "program": "dft", "known_error": "In our tests on 54 crystals with direct gaps over 1.2 eV, it missed the refractive index measured below the gap by 3% on average, while Abbe numbers were about a quarter too high, and absorption near the edge was often only half the measured."}, "notes": ["The onsets share the error of HSE06's gap. In our tests on 150 semiconductors to which it gave 1 to 4 eV, HSE06 missed the measured gap by 0.3 eV on average, and was up to about 1 eV too narrow in ionic ones.", "The remaining notes are on the crystal's structure and ground state.", "The gap in r²SCAN+rVV10 is typically 20 to 30% too narrow, by our tests."], "structure": {"cell": {"a": 4.971, "b": 12.259, "c": 4.587}, "sites": [["Cs", "2a", 0, 0, 0], ["Rb", "4g", 0.3559, 0.257, 0], ["Li", "2c", 0, 0.5, 0], ["O", "4g", 0.1606, 0.6277, 0]], "relaxed_in": "r²SCAN+rVV10", "starting_structure": "a calculated one from the Alexandria database"}, "values": {"refractive_index_at_long_wavelengths": 1.78, "electronic_permittivity": 3.16, "refractive_index_at_589_nm": 1.84, "refractive_index_at_589_nm_by_polarisation": {"along a": 1.84, "along b": 1.79, "along c": 1.87}, "birefringence_at_long_wavelengths": 0.064, "birefringence_at_589_nm": 0.081, "abbe_number": 17, "onset_of_direct_absorption_at_1_per_μm_eV": 3.52, "onset_above_band_gap_eV": 0.49, "onset_of_direct_absorption_at_10_per_μm_eV": 4.2, "direct_absorption_at_589_nm_per_μm": 0, "efficiency_of_an_ideal_solar_cell_0.5_μm_thick_by_direct_absorption_percent": 1.2}, "ground_state": {"method": "r²SCAN+rVV10", "program": "dft", "energy_above_hull_meV_per_atom": 52, "magnetic_order": "none"}, "notes_on_the_results": {"notes": ["Every transition is moved up by 0.82 eV, which makes the least direct gap 3.19 eV, as in HSE06. The band gap in HSE06 is 3.03 eV, and without phonons nothing is absorbed between the two.", "The transition across r²SCAN+rVV10's least direct gap, at Γ, is forbidden or nearly so: its Kane energy 2|p|²/m is under 0.01 eV. The first transition at that point whose mean Kane energy is 1 eV or more lies 0.31 eV higher.", "Direct absorption that is under 1 per μm, but can still matter in a thick piece, begins at the least direct gap of 3.19 eV.", "Some polarisation reaches 1 per μm at 3.49 eV, and at 3.83 eV all of them do, a spread of 0.33 eV. By axis, it is first reached at 3.56 eV along a, 3.83 eV along b and 3.49 eV along c.", "Up to 10 eV, the mean ε₂, smoothed by 0.1 eV, has peaks of 3.0 at 5.2 eV, 3.3 at 5.7 eV and 2.3 at 7.0 eV.", "Sunlight (AM1.5G) offers 1.7 mA/cm² above the band gap of 3.03 eV, of which a film 500 nm thick on a mirror, with no reflection at its front, absorbs 0.5 by direct transitions. With only the radiative loss of a perfect absorber with that gap, a film's efficiency would be 1.2%."]}, "run_times": {"this_property": ["HSE06 single point with band energies (12 atoms, 36 k-points, bands at 5 k-points): 28 s on 16 vCPUs (Intel Xeon).", "r²SCAN+rVV10 single point with independent-particle optics (12 atoms, 60 k-points, 30-point k-mesh for the optics, 95 bands, k·p interpolation between the k-points): 38 s on 4 vCPUs (Intel Xeon).", "r²SCAN+rVV10 single point with independent-particle optics (12 atoms, 60 k-points, 1 k-point for the optics, 21 empty bands): 32 s on 4 vCPUs (Intel Xeon).", "Together these used 12 vCPU-minutes."]}}